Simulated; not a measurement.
{"formula": "Sr2NiTaO6", "space_group": "Fm-3m", "property": "relaxed structure and formation energy", "method": {"name": "r²SCAN+U (U = 2.4 eV on Ni)", "program": "dft", "known_error": "On oxides and halides with a U in our tests, it missed measured formation enthalpies by 0.03 eV per atom and volumes by 1% on average. Its competing phases and elements may have used any of our builds. Put on one zero, their energies agreed within 0.13 meV per atom in nine of ten, but about one magnetic run in fifty ended in another state."}, "notes": ["A learned potential took the relaxation's first steps, and DFT finished it. No distortion of lower symmetry was looked for, except any that an order of spins or orbitals brings, so the crystal may be unstable against one.", "The values with spin–orbit coupling rest on a further run, with no atom moved and the spins started along c. All the others leave it out.", "The hull is built from a list of measured and predicted phases of these elements, in the same method. Most of those were relaxed by a learned potential and then loosely by DFT, which in a few left the potential's cell as it was.", "The energies of the metals with a U, and of O₂, F₂ and Cl₂, each have a shift that is fitted to measured formation enthalpies.", "The states at the Fermi level are averaged over about 0.1 eV.", "The formation energy is relative to fcc Sr (ferromagnetic in r²SCAN, unlike the real metal; the moments lower that metal by about 8 meV per Sr atom), Ni's fitted energy, bcc Ta and O₂'s fitted energy.", "Our list of phases has no other structure of this formula, so none was compared.", "r²SCAN+U can choose the wrong magnetic order, or give one to a crystal that really has none."], "caution": "Some of these results are doubtful; see the notes after them.", "values": {"formation_energy_eV_per_atom": -2.791, "energy_above_hull_meV_per_atom": 32, "band_gap_eV": 0.0, "states_at_fermi_level_per_eV_per_atom": 0.12, "unenhanced_sommerfeld_coefficient_mJ_per_K2_per_mol_of_atoms": 0.29, "density_g_per_cm3": 7.0, "volume_Å3_per_atom": 12.12, "magnetic_order": "ferromagnetic", "kind_of_order_is_decided_in_this_method": false, "net_moment_μB_per_formula_unit": 1.0, "formation_energy_with_spin_orbit_eV_per_atom": -2.79, "band_gap_with_spin_orbit_eV": 0.0, "states_at_fermi_level_with_spin_orbit_per_eV_per_atom": 0.12, "dimensions_of_bonding": 3, "is_polar": false, "nearest_neighbours_Å": {"Ni–O": 1.96, "Ta–O": 1.97, "Sr–O": 2.78}, "neighbours": {"Sr": "12 O at 2.78 Å [SrO₁₂ cuboctahedron]", "Ni": "6 O at 1.96 Å [NiO₆ octahedron]", "Ta": "6 O at 1.97 Å [TaO₆ octahedron]", "O": "1 Ni at 1.96 Å, 1 Ta at 1.97 Å (Ni–O–Ta 180°) and 4 Sr at 2.78 Å"}, "shortest_distances_of_other_pairs_Å": {"Sr–Ni": 3.4, "Sr–Ta": 3.4, "Sr–Sr": 3.93, "Ni–Ta": 3.93}, "lowest_mixture_of_other_formulas": [{"formula": "Sr3NiTa2O9", "space_group": "P-3m1", "share_of_atoms": 0.75, "formation_energy_eV_per_atom": -3.141, "structure_is_from": "OQMD"}, {"formula": "SrNiO3", "space_group": "Pnma", "share_of_atoms": 0.25, "formation_energy_eV_per_atom": -1.87, "structure_is_from": "our own calculations"}], "energy_above_that_mixture_meV_per_atom": 32}, "structure": {"cell": {"a": 7.855}, "sites": [["Sr", "8c", 0.25, 0.25, 0.25], ["Ni", "4a", 0, 0, 0], ["Ta", "4b", 0.5, 0.5, 0.5], ["O", "24e", 0.2496, 0, 0]], "relaxed_in": "r²SCAN+U (U = 2.4 eV on Ni)", "before_relaxation": {"source": "a calculated one from the Alexandria database", "space_group": "Fm-3m", "cell": {"a": 7.964}, "sites": [["Sr", "8c", 0.25, 0.25, 0.25], ["Ni", "4a", 0, 0, 0], ["Ta", "4b", 0.5, 0.5, 0.5], ["O", "24e", 0.251, 0, 0]]}}, "notes_on_the_results": {"notes": ["Through its 12 O, Sr shares faces with 6 Sr, 4 Ni and 4 Ta, and corners with 12 Sr. Through its 6 O, Ni shares faces with 8 Sr, and corners with 6 Ta. Through its 6 O, Ta shares faces with 8 Sr, and corners with 6 Ni.", "The magnetic order is undecided, since the lowest states are too close to rank with confidence.", "The Ni ions lie on a symmetry axis and, by a rough count from the net moment, may have their d level partly filled, and no run started from a Jahn–Teller distortion that alternates from ion to ion. So r²SCAN+U could have missed a gap that needs such a distortion, or an order of the orbitals or charges.", "Occupations of the d shells' natural orbitals, out of 1 for each spin, with U = 2.4 eV on Ni: Ni, majority 1.00 × 3, 0.85 × 2 and minority 1.00 × 3, 0.23 × 2.", "The electrons with a U may settle in several states, and this is the lowest that a search found in this cell.", "Its electrons could fill whole bands, but these overlap the next by at least 1.20 eV.", "The crystal comes out as a metal with its U, which suits insulators: a U favours moments, and an order of charges or orbitals that would open a gap can be missed."]}, "run_times": {"relaxation_and_ground_state": ["The learned potential PET-OMat, first guess at the structure, which DFT may not use (10 atoms): 8 s on 4 vCPUs (Intel Xeon).", "r²SCAN+U single point, 13 runs (spin-polarised): from 6 s (10 atoms, 4×4×4 k-mesh, light settings) to 24 s (20 atoms, 108 k-points, light settings) on 4 vCPUs (Intel Xeon), summing to 3.8 min.", "r²SCAN+U search for the lowest filling of the orbitals, 2 runs (10 atoms, 3×3×3 k-mesh, spin-polarised, light settings): 4 to 9 s each on 4 vCPUs (Intel Xeon).", "r²SCAN+U relaxation (10 atoms, 7×7×7 k-mesh, spin-polarised, 5 steps): 10 s on 16 vCPUs (Intel Xeon).", "r²SCAN+U single point, 6 runs: from 5 s (10 atoms, 6×6×6 k-mesh, light settings) to 40 s (10 atoms, 9×9×9 k-mesh, spin-polarised) on 4 vCPUs (Intel Xeon), summing to 1.8 min.", "r²SCAN+U single point, 2 runs (spin-polarised): 19 s (40 atoms, 64 k-points, light settings) and 32 s (20 atoms, 512 k-points) on 16 vCPUs.", "r²SCAN+U single point with band energies (10 atoms, 1,024 k-points, bands at 72 k-points, spin-polarised): 9 s on 16 vCPUs (Intel Xeon).", "r²SCAN+U single point with band energies (10 atoms, 1,024 k-points, bands at 2 k-points, spin-polarised): 27 s on 4 vCPUs (Intel Xeon).", "r²SCAN+U single point with density of states (10 atoms, 6×6×6 k-mesh, 12×12×12 k-mesh for the density of states, spin-polarised): 13 s on 4 vCPUs (Intel Xeon).", "r²SCAN+U+SOC single point with density of states (10 atoms, 6×6×6 k-mesh, 12×12×12 k-mesh for the density of states): 33 s on 16 vCPUs (Intel Xeon).", "Together these used 54 vCPU-minutes."]}}